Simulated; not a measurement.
{"formula": "Dy6Ni2Ga", "space_group": "Immm", "property": "electric field gradients and quadrupole couplings", "method": {"name": "r²SCAN", "program": "our DFT code", "known_error": "In our tests on 74 crystals, 83 quadrupole couplings of various elements lay typically 10% from the measured ones, and within 25% four times in five, though small ones can be far off."}, "notes": ["The gradients are for atoms at rest. Vzz is the tensor's principal value of largest size. A coupling is the size of eQVzz/h, for the isotope's tabulated quadrupole moment Q (Stone, IAEA, INDC(NDS)-0833, 2021). A site's number counts its element's sites in the structure's order.", "In our tests on five metals of lanthanides with 4f in the core, each relaxed in both codes, our DFT code's and VASP's gradients at atoms other than the lanthanide and Pt differed by up to a quarter, and small ones and their asymmetries by more.", "Any hyperfine field from the 4f moments of Dy is left out.", "The remaining notes are on the crystal's structure and ground state.", "Dy is calculated as trivalent, with its 4f electrons held in the core, so their moment and levels are left out. Its PAW file is pslibrary's, regenerated with an added f projector that was set by agreement with VASP."], "caution": "Some of these results are doubtful; see the notes after them.", "values": {"sites": {"Dy1": {"Vzz_1e21_V_per_m2": null}, "Dy2": {"Vzz_1e21_V_per_m2": null}, "Dy3": {"Vzz_1e21_V_per_m2": null}, "Ni1": {"Vzz_1e21_V_per_m2": 6.23, "asymmetry": 0.7, "isotope": "61Ni", "quadrupole_coupling_size_MHz": 24.4, "highest_NQR_line_MHz": 13.1}, "Ni2": {"Vzz_1e21_V_per_m2": -5.93, "asymmetry": 0.81, "isotope": "61Ni", "quadrupole_coupling_size_MHz": 23.2, "highest_NQR_line_MHz": 12.8}, "Ga1": {"Vzz_1e21_V_per_m2": 1.97, "asymmetry": 0.78, "Vzz_axis": "along b", "isotope": "69Ga", "quadrupole_coupling_size_MHz": 8.13, "highest_NQR_line_MHz": 4.46}, "Ga2": {"Vzz_1e21_V_per_m2": 2.77, "asymmetry": 0.05, "Vzz_axis": "along b", "isotope": "69Ga", "quadrupole_coupling_size_MHz": 11.4, "highest_NQR_line_MHz": 5.72}}}, "structure": {"cell": {"a": 9.201, "b": 9.587, "c": 9.855}, "sites": [["Dy", "8l", 0, 0.304, 0.234], ["Dy", "8m", 0.1929, 0, 0.1725], ["Dy", "8n", 0.2861, 0.3208, 0], ["Ni", "4g", 0, 0.1503, 0], ["Ni", "4i", 0, 0, 0.3775], ["Ga", "2b", 0, 0.5, 0.5], ["Ga", "2d", 0.5, 0, 0.5]], "relaxed_in": "r²SCAN", "starting_structure": "a calculated one from the Materials Project"}, "ground_state": {"method": "r²SCAN", "program": "our DFT code", "energy_above_hull_meV_per_atom": 4, "magnetic_order_without_4f_moments": "none"}, "notes_on_the_results": {"notes": ["In 10²¹ V/m², Vzz comes out as +11.4 (asymmetry 0.72) at Dy1, +2.71 (asymmetry 0.74) at Dy2 and −17.7 (asymmetry 0.11) at Dy3. That isn't given as a value, since the 4f electrons are frozen as a round shell, which leaves out their own gradient.", "By Löwdin's projections, Ga1's p orbital along the axis of Vzz holds 0.92 electrons, and the two across it 0.91 each on average; Ga2's p orbital along the axis of Vzz holds 0.82 electrons, and the two across it 0.89 each on average. These counts move charge from anions to cations, so they compare only between sites with like neighbours, and to about 0.03 electron. In our tests an imbalance of under 0.2 electron followed the gradient poorly.", "The gradient at Ni1 and Ni2 is less sure than the known error says. In our repeats of gradients over 0.3 × 10²¹ V/m² that passed our other checks, our DFT code's and VASP's sizes differed by over a quarter at 17 of 48 sites of Ni and 12 of 44 of Ir, against 4% of all others.", "At Ni1 and Ni2, a coarser mesh of k-points may change the gradient by up to a quarter, or by 0.04 × 10²¹ V/m² where it is small.", "Where the asymmetry is near 1, Vzz's sign and axis say little."]}, "run_times": {"this_property": ["Our DFT code, r²SCAN single point with electric field gradients, 2 runs (18 atoms): 34 s (6×6×6 k-mesh) and 54 s (500 k-points) on 16 vCPUs (AMD EPYC).", "Our DFT code, r²SCAN single point (18 atoms, 6×6×6 k-mesh): 39 s on 16 vCPUs (AMD EPYC).", "Together these used 34 vCPU-minutes."]}}